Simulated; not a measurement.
{"formula": "Li3P", "space_group": "P6_3/mmc", "property": "point defect", "of": {"defect": "interstitial H"}, "method": {"name": "r²SCAN supercell at one k-point, searched from several starting structures in PBEsol, corrected for its size, and set against HSE06's band edges", "program": "VASP 6.6.1, with our DFT code for the band edges and the permittivity, and pydefect 0.10.1 for the correction", "known_error": "Hydrogen's levels were 0.07 eV from measured ones on average in eight semiconductors; formation energies were 0.5 eV off for Schottky and Frenkel pairs, nearly all in halides, and a like calculation of neutral oxygen vacancies was 0.8 eV off."}, "notes": ["Charges from +1 to −1 were calculated, in a supercell of 64 atoms whose images lie 10.5 Å apart. There, at one mean-value k-point, away from Γ, VASP relaxed ten defect structures with PBEsol, and then, with r²SCAN, the best at each charge that the defect held. A relaxation stops, often at its first step in the second functional, once it is predicted to gain under 4 meV more in the first or 8 meV in the second, and that gain is counted. One that runs out of steps may have up to 50 meV left. The size correction (after Kumagai and Oba) uses a static permittivity of 10.9 to 11.0 by axis.", "Aligned by the mean electrostatic potential, HSE06's valence-band top lies 0.32 eV below r²SCAN's, and its conduction-band bottom 0.13 eV below r²SCAN's, whose gap is 1.11 eV with the supercell's settings. Unless it is said below, a deep level stays put while those edges move, so its depth changes by that edge's shift.", "H₂ is taken as no richer than at 1000 K and 1 bar, and all else is at 0 K.", "Only its likeliest places were calculated, so a lower one may have been missed. Only the nearest neighbours are listed, so longer bonds may be left out."], "caution": "Some of these results are doubtful; see the notes after them.", "structure": {"cell": {"a": 4.229, "c": 7.557}, "sites": [["Li", "2b", 0, 0, 0.25], ["Li", "4f", "1/3", "2/3", 0.5843], ["P", "2c", "1/3", "2/3", 0.25]], "relaxed_in": "r²SCAN", "starting_structure": "a measured one from the Crystallography Open Database"}, "values": {"host_band_gap_eV": 1.3, "stable_charges": [1, -1], "further_charges_may_be_stable": true, "transition_levels": [{"charges": "+1/-1", "above_valence_band_eV": 0.88, "below_conduction_band_eV": 0.43}], "formation_energy_with_fermi_level_at_valence_band_top_eV": {"+1": 0.56, "-1": 2.31}, "formation_energy_with_fermi_level_in_mid_gap_eV": 1.21, "growth_for_these_energies": {"favours_the_defect": "most", "chemical_potentials_from_elements_at_0_K_eV": {"H": -0.71}, "in_equilibrium_with": ["H₂ gas at 1000 K and 1 bar"]}}, "ground_state": {"method": "r²SCAN", "program": "our DFT code", "energy_above_hull_meV_per_atom": 0, "magnetic_order": "none"}, "notes_on_the_results": {"notes": ["The level (+1/−1) is where those two charges cross, but the charge 0 may be stable between them, since not every starting structure settled in the search for a distortion that traps its electron. The charge of −1 may not be stable at all, since the state at a charge of 0 may lie lower.", "At a charge of +1, it has 1 P at 1.46 Å. At a charge of −1, it has 4 Li at 1.73 to 2.06 Å.", "Not every starting structure settled in the search for a distortion that traps an electron at a charge of +1, so a lower state at a charge of 0 may have been missed.", "These further numbers aren't settled. By r²SCAN's own states, at +1, 0 and −1, (+1/0) lies 0.11 eV inside the conduction band.", "The remaining notes are on the crystal's structure and ground state.", "Learned potentials relaxed some other structures of this formula and put them higher, and DFT didn't calculate them, so one may still be lower.", "At its size, the gap in r²SCAN is typically 20 to 40% too narrow, by our tests, and can be under half the real one."]}, "run_times": {"this_property": ["Our DFT code, r²SCAN single point (8 atoms, 108 k-points): 4 s on 4 vCPUs (Intel Xeon).", "Our DFT code, HSE06 single point with band energies (8 atoms, 196 k-points, bands at 2 k-points): 25 s on 16 vCPUs (Intel Xeon).", "Our DFT code, r²SCAN single point with band energies (8 atoms, 196 k-points, bands at 4 k-points): 6 s on 4 vCPUs (Intel Xeon).", "Our DFT code, r²SCAN DFPT Γ-point phonons, permittivity and Born charges with their ground state (8 atoms, 196 k-points, further k-points of its own for the field's response): 17 s on 16 vCPUs (Intel Xeon).", "pydefect, finite-size charge corrections, 10 runs: 2 to 3 s each on 4 vCPUs (AMD EPYC), summing to 21 s.", "Its runs, timed or not, include those on the perfect crystal, and any on an element, but not those behind its hull of competing phases."]}}